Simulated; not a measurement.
{"formula": "PdIn", "space_group": "Pm-3m", "property": "electron–phonon coupling and superconductivity", "method": {"name": "Harmonic phonons and their coupling to the electrons by linear response in r²SCAN, without spin–orbit coupling, and then the isotropic Eliashberg equations, with an assumed μ* of 0.13, the conventional value (arXiv:cond-mat/9604124), which we take at the phonons' root mean square energy", "program": "dft", "known_error": "In our tests on 39 superconductors it gave 0.3 to 5.5 times the measured transition temperature, and typically 1.3 times, on 20 its λ was typically 1.5 times the value inferred from experiment, and a few metals that hardly superconduct, or don't, got transitions of up to 12 K."}, "notes": ["The mesh of phonons stands for a supercell 14 Å wide. The electrons' smearing of 0.4 eV, with which the phonons were calculated, can hide a weak charge-density wave. For the sums over the Fermi surface, the phonons and their coupling were interpolated onto a much denser mesh.", "Our own script gets the gap at 0 K, which is Δ and not 2Δ, from the isotropic transition by Mitrović's fit, the coherence length from that gap, and the penetration depth from λ and the plasma energy, as means over directions for a crystal without defects.", "The remaining notes are on the crystal's structure and ground state.", "A real form can lie above another if it is made at high pressure or temperature. DFT can also misrank two forms, as r²SCAN puts rutile above anatase, and hcp Co above bcc."], "caution": "Some of these results are doubtful; see the notes after them.", "values": {"electron_phonon_coupling_lambda": 0.49, "lambda_by_the_element_that_moves": {"Pd": 0.32, "In": 0.16}, "three_lowest_branches_share_of_lambda_percent": 83, "most_strongly_coupled_share_of_the_zone_that_gives_half_of_lambda_percent": 34, "superconducting_temperature_K": 0.55, "superconducting_temperature_at_other_mu_star_K": {"0.10": 0.98, "0.16": 0.27}, "superconducting_temperature_anisotropic_K": 0.82, "superconducting_temperature_by_mcmillans_formula_K": 0.63, "superconducting_temperature_by_allen_and_dynes_formula_K": 0.64, "superconducting_gap_meV": 0.085, "london_penetration_depth_nm": 30, "coherence_length_nm": 2000, "sommerfeld_coefficient_with_phonon_enhancement_mJ_per_K2_per_mol_of_formula_units": 2.1, "states_of_both_spins_at_fermi_level_per_eV_per_atom": 0.31, "plasma_energy_eV": 8.0, "root_mean_square_fermi_speed_1e6_m_per_s": 1.18, "coupling_weighted_logarithmic_mean_phonon_energy_meV": 8.6, "coupling_weighted_root_mean_square_phonon_energy_meV": 10, "lambda_times_mean_square_phonon_energy_meV2": 51, "phonon_energy_below_which_half_of_lambda_lies_meV": 8.0, "highest_phonon_energy_meV": 21}, "measured": ["Measured: superconducting temperature 0.7 K (B2)."], "structure": {"cell": {"a": 3.267}, "sites": [["Pd", "1a", 0, 0, 0], ["In", "1b", 0.5, 0.5, 0.5]], "relaxed_in": "r²SCAN", "starting_structure": "a calculated one from the Materials Project"}, "ground_state": {"method": "r²SCAN", "program": "dft", "energy_above_hull_meV_per_atom": 6, "magnetic_order": "none"}, "notes_on_the_results": {"notes": ["The anisotropic transition temperature is from equations that let the gap vary over the Fermi surface, and follow the density of states away from the Fermi level. At a quarter of that temperature, the middle 90% of the states at the Fermi level have gaps of 0.049 to 0.153 meV, a spread of 98% of their mean. With a transition under 1 K, that spread is unsure, and isn't among the values.", "With an eighth of the points on the mesh for the Fermi surface, λ comes out within 1%, and the transition within 0.1 K. The full mesh's density of states is within 3% of the converged one. The phonons' own mesh wasn't refined. At q = (0.5, 0, 0) and q = (0.5, 0.5, 0) in the reciprocal axes of the cell that is given, where a distortion would double the primitive cell, the phonons are merely interpolated, so an instability there could be missed.", "The remaining notes are on the crystal's structure and ground state.", "Another structure of this formula, one built by analogy with a form of PdAl, in space group P2_13, lies 6 meV per atom below the crystal."]}, "run_times": {"this_property": ["r²SCAN single point (2 atoms, 256 k-points): 5 s on 4 vCPUs (Intel Xeon Platinum 8488C).", "r²SCAN relaxation, 2 runs (2 atoms, 4 steps): 5 s (2,916 k-points) and 12 s (6,912 k-points) on 4 vCPUs (Intel Xeon).", "r²SCAN DFPT electron–phonon coupling with its ground state, Boltzmann resistivity and Eliashberg equations (2 atoms, 1,458 k-points, 54-point q-mesh, 35,152-point fine k- and q-mesh): 5.0 min on 16 vCPUs (Intel Xeon).", "Together these used 81 vCPU-minutes."]}}